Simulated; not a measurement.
{"formula": "AlSb", "crystal": "AlSb", "space_group": "F-43m", "property": "how much a point defect lowers the lattice thermal conductivity", "of": {"defect": "a vacancy on Al's site", "site": "4a (0, 0, 0)", "charge": -3, "unpaired_electrons": 0, "masses_amu": {"Al": 27.0}, "1e20_per_cm3_as_percent_of_the_atoms": 0.3}, "series": ["Defects on Al's site in AlSb, at a charge of −3, as scatterers of heat", "A vacancy on Al's site in AlSb, at each charge, as a scatterer of heat", "A vacancy on Al's site in different crystals, at a charge of −3, as a scatterer of heat"], "method": {"programs": "VASP 6.6.1 for the forces, phono3py 4.13 for three-phonon scattering and the Boltzmann equation, FourPhonon 1.3 for four-phonon scattering, and our own scripts for the sum over the three lowest branches, isotope scattering (by Tamura's formula), relaxations, force constants and T-matrix", "steps": ["The defect was relaxed in r²SCAN from only 3 starting structures, which ended within 0.01 eV of each other, and the lowest was kept, so a lower structure may have been missed. Its charge and spin were chosen to give a closed shell, and we haven't checked that this charge is the stable one at any Fermi level.", "It was relaxed in r²SCAN in supercells of 64 and 216 sites, and from r²SCAN's structure in HSE06 and in PBEsol in 64, each at that method's own lattice constants, in a uniform background charge. Since one k-point can distort a defect in the small supercell, r²SCAN relaxed it there with 4 symmetric ones, and the force that one alone then leaves was taken out of the other two methods' relaxations. Its distances and stretching constants are given for the large supercell in r²SCAN, and for the small one in the other two.", "In each of those, force constants were calculated for the first neighbours of the vacant site, and for any far-moved or spin-bearing atoms and their neighbours, by moves of ±0.02 Å, with symmetry used for equivalent atoms. In r²SCAN's small supercell that was done for the nearest 16 atoms, out to about the second neighbours, and every method takes the outer ones' part from there. HSE06 and PBEsol take the change from the small supercell to the large one from r²SCAN. Further out, to about 12 Å, the change in the force constants comes from the defect's strain and the pure crystal's third-order constants.", "Each phonon's rate of scattering is the T-matrix's, which holds to all orders for one defect in an endless crystal (after Mingo and others, 2010). It's averaged over the defect's orientations, multiplied by the concentration, and added to the phonon's other rates. A rate that is given for a frequency is a weighted mean over the phonons within about 12% of it, each scaled to it as the fourth power (or within about 20% and as the square, for the pure crystal's). So near a sharp resonance it can be far from the rate at that very frequency. Mass and bonds interfere, so their separate parts don't add up to the whole. A resonance here is a frequency at which one scattering channel's phase shift rises through an odd multiple of π/2, where that channel scatters as strongly as it can. It may be sharp or very broad, and is counted only if the shift goes on by at least 0.1π before it falls back. The shifts are found with the crystal's spectrum smoothed over about 0.2% of its highest frequency, so a resonance that needs a sharper feature of that spectrum, such as a flat band's edge, isn't counted. In 200 tests on coarser grids of frequencies and wavevectors, 96% gave the same result within 3%. In the others the lowest resonance moved by up to 60%, or was found on only one grid.", "The pure crystal was relaxed in each method, at 0 K and with no thermal expansion. HSE06's was relaxed in r²SCAN with the hybrid's change in the forces and stress added, as found in a supercell of 64 atoms.", "Its harmonic force constants come from moving each atom by ±0.02 Å, in r²SCAN in a supercell of 216 atoms. HSE06's and PBEsol's are those, plus the method's own difference from r²SCAN in 64 atoms. Each supercell has one k-point, away from Γ, and a cutoff of 420 eV. The dipoles' long-range part has VASP's Born charges in PBEsol, and the electronic permittivity in r²SCAN from our DFT code. It's multiplied by 1.05 in HSE06 and 0.91 in PBEsol, as fitted to their distant force constants.", "Its third- and fourth-order constants were fitted to the forces in small, randomly shaken supercells, in r²SCAN and in PBEsol. HSE06 has no fit of its own. It takes r²SCAN's, with the third order multiplied by 1.04, the ratio of the two methods' cubic forces in one shaken supercell.", "The conductivity is the lattice's alone, with three-phonon, four-phonon and natural isotope scattering, and is a mean over directions unless one is named. Relaxation times were summed over a mesh of 29,791 wavevectors, except in the three lowest branches, which our own script summed over 6,000 distinct ones that crowd towards Γ. There the three- and four-phonon rates are interpolated, with the three-phonon ones near Γ calculated on meshes two and four times as fine. For longer waves than were calculated, both are taken to fall as the square of the frequency. What the full solution of the Boltzmann equation adds to the relaxation times' result was taken from a mesh of 9,261 wavevectors, and the tunnelling between branches was added."], "known_error": "This method missed our pass mark against measurements at 300 K. For 11 impurities that give few free carriers, r²SCAN's added thermal resistivity is typically off by a factor of 1.6, either way, where the mark was 1.5. The worst three are off by 2.5 to 3, and the conductivity itself typically by 22%. Of 21 pairs of their samples that differ clearly, 15 are in the right order. A twelfth impurity gave no result. It's much worse for dopants that give free carriers. For five in Si, 3C-SiC and GaN, the measured added resistivity is typically four times r²SCAN's, and can be far more, probably because the carriers' own scattering is left out. So these values aren't those of a crystal with that many free carriers. The change in the force constants is cut off beyond the nearest atoms, in every method alike. Against r²SCAN's own forces for a frozen sound wave, on ten dopants, that put the bonds' part of the scattering off by about 10% in the middle of the acoustic band, and by a typical factor of 1.5 (2.7 at worst) at the lowest frequencies tested, either way. Against published calculations of 12 defects, r²SCAN's added resistivity is within 40% for nine. For three shallow dopants it's about two to four times smaller than theirs, which we haven't explained."}, "results": {"r²SCAN": {"mean_conductivity_at_300_K_without_free_carriers_W_per_m_K": {"pure": 62.6, "1e17 per cm³": 62.2, "1e18 per cm³": 58.7, "1e19 per cm³": 42.9, "1e20 per cm³": 18.4, "1e21 per cm³": 6.05}, "defects_per_cm3_that_lower_it_by": {"a tenth": 1.8e+18, "half": 2.8e+19}, "with_1e20_defects_per_cm3": {"fall_at_300_K_percent": 71, "added_thermal_resistivity_at_300_K_m_K_per_kW": 38, "other_conductivities_W_per_m_K": {"at 200 K": {"pure": 104, "with_defects": 24.2}, "at 400 K": {"pure": 42.9, "with_defects": 15.2}, "at 600 K": {"pure": 25.1, "with_defects": 11.4}, "with boundaries that limit free paths to 20 nm, at 300 K": {"pure": 6.33, "with_defects": 3.8}, "with boundaries that limit free paths to 100 nm, at 300 K": {"pure": 17.9, "with_defects": 6.83}, "with boundaries that limit free paths to 1000 nm, at 300 K": {"pure": 42.6, "with_defects": 11.3}}, "below_which_half_of_the_heat_is_carried_by_relaxation_times_at_300_K": {"frequency_THz": {"pure": 1.9}, "free_path_nm": {"pure": 350}}, "mean_scattering_rates_of_phonons_at_300_K_per_ns": {"0.5 THz": {"in_the_pure_crystal": 1.5}, "1 THz": {"in_the_pure_crystal": 2.8}, "1.5 THz": {"in_the_pure_crystal": 8.6}, "2 THz": {"in_the_pure_crystal": 19}, "3 THz": {"in_the_pure_crystal": 14}}}, "lowest_resonance": {"frequency_THz": 2.6}, "the_neighbours_of_the_empty_site": [{"to": "4 Sb", "distance_Å": 2.38}], "Al's_neighbours_in_the_pure_crystal": [{"to": "4 Sb", "distance_Å": 2.68, "stretching_constant_eV_per_Å2": 5.0}]}, "PBEsol": {"mean_conductivity_at_300_K_without_free_carriers_W_per_m_K": {"pure": 40.7, "1e17 per cm³": 40.5, "1e18 per cm³": 39.1, "1e19 per cm³": 30.9, "1e20 per cm³": 14.7, "1e21 per cm³": 5.04}, "defects_per_cm3_that_lower_it_by": {"a tenth": 3e+18, "half": 4.5e+19}, "with_1e20_defects_per_cm3": {"fall_at_300_K_percent": 64, "added_thermal_resistivity_at_300_K_m_K_per_kW": 43, "other_conductivities_W_per_m_K": {"at 200 K": {"pure": 68.7, "with_defects": 19.7}, "at 400 K": {"pure": 28.0, "with_defects": 12.0}, "at 600 K": {"pure": 16.6, "with_defects": 8.79}, "with boundaries that limit free paths to 20 nm, at 300 K": {"pure": 5.02, "with_defects": 3.08}, "with boundaries that limit free paths to 100 nm, at 300 K": {"pure": 12.2, "with_defects": 5.28}, "with boundaries that limit free paths to 1000 nm, at 300 K": {"pure": 25.9, "with_defects": 8.85}}, "below_which_half_of_the_heat_is_carried_by_relaxation_times_at_300_K": {"frequency_THz": {"pure": 1.3}, "free_path_nm": {"pure": 400}}, "mean_scattering_rates_of_phonons_at_300_K_per_ns": {"0.5 THz": {"in_the_pure_crystal": 1.7}, "1 THz": {"in_the_pure_crystal": 3.1}, "1.5 THz": {"in_the_pure_crystal": 17}, "2 THz": {"in_the_pure_crystal": 35}, "3 THz": {"in_the_pure_crystal": 35}}}, "lowest_resonance": {"frequency_THz": 2.7}, "the_neighbours_of_the_empty_site": [{"to": "4 Sb", "distance_Å": 2.31}], "Al's_neighbours_in_the_pure_crystal": [{"to": "4 Sb", "distance_Å": 2.67, "stretching_constant_eV_per_Å2": 5.0}]}}, "structure": {"host": {"cell_in_Å": {"r²SCAN": {"a": 6.184}, "PBEsol": {"a": 6.169}}, "sites_in_r²SCAN": [["Al", "4a", 0.0, 0.0, 0.0], ["Sb", "4c", 0.25, 0.25, 0.25]], "starting_structure": "a measured one from the Crystallography Open Database"}, "nearby_atoms_in_r²SCAN_in_Å_from_the_empty_site_with_x_along_a_and_y_in_the_plane_of_a_and_b": [["Sb", 1.37, 1.37, 1.37], ["Sb", -1.37, -1.37, 1.37], ["Sb", -1.37, 1.37, -1.37], ["Sb", 1.37, -1.37, -1.37], ["Al", 3.01, 3.01, 0.09], ["Al", -3.01, -3.01, 0.09], ["Al", -3.01, 0.09, -3.01], ["Al", -0.09, 3.01, -3.01], ["Al", 3.01, 0.09, 3.01], ["Al", -0.09, -3.01, 3.01], ["Al", 3.01, -3.01, -0.09], ["Al", 0.09, -3.01, -3.01], ["Al", 3.01, -0.09, -3.01], ["Al", -3.01, 3.01, -0.09], ["Al", -3.01, -0.09, 3.01], ["Al", 0.09, 3.01, 3.01]]}, "notes": {"on all the methods": ["These values are for this defect alone, spread at random, with no clusters or precipitates. The higher concentrations may be far more than the crystal can dissolve.", "A charged defect comes with free carriers or with other defects that balance its charge, and their own scattering is left out, as is any heat that carriers conduct. For a shallow dopant, the free carriers can scatter more than the dopant does.", "The charge's pull on the ions is included only within the supercell. In 16 tests in r²SCAN, carrying it on to 11 Å by Coulomb's law typically raised the added resistivity by about 10% (from −4 to +21%), so it's probably a little low here, unless other charges screen that pull. The rates at the lowest frequencies typically rose by half, and at most nearly threefold, while some others fell. In 56 more tests it moved the lowest resonance by over 10% in about a tenth, and at most by a factor of two.", "Spin–orbit coupling is left out.", "In r²SCAN, the added resistivity at 1e20 per cm³ changes by 1.2% without the finest mesh of wavevectors, by relaxation times, and by 18% if the second neighbours' own force constants come from the strain alone. So the change in the bonds reaches far, and some of it probably lies beyond the atoms that were moved.", "In the small supercell, one k-point leaves a force of up to 0.12 eV/Å in r²SCAN on the structure that was relaxed with several. So the defect feels its periodic images strongly there, and the other methods' differences from r²SCAN are less sure.", "The pure crystal's own force constants and scattering rates were calculated once beforehand, in 218 core-hours, which the runs below leave out.", "VASP prints its BRMIX warning once in a charged cell's first, rough run, since that starts from neutral atoms' density. That one is harmless."], "on r²SCAN": ["Left free, it lost some of the symmetry of r²SCAN's structure in the small supercell, but gained only 4 meV by that. The single k-point lacks that symmetry too and is the likely cause, so it was relaxed again with the symmetry held, and that is the structure used."], "on PBEsol": ["Left free, it lost some of the symmetry of r²SCAN's structure in the small supercell, but gained only 1 meV by that. The single k-point lacks that symmetry too and is the likely cause, so it was relaxed again with the symmetry held, and that is the structure used."]}, "run_times": ["r²SCAN relaxation in VASP, 9 runs (63 to 215 atoms): 554 to 1,853 s each on 32 vCPUs (AMD EPYC, Intel Xeon).", "r²SCAN relaxation in VASP (63 atoms): 66 s on 16 vCPUs (Intel Xeon).", "r²SCAN force constants in VASP (63 atoms): 487 s on 16 vCPUs (Intel Xeon).", "the change in the force constants, and the supercell's stability, 4 runs: 2 to 3 s each on 4 vCPUs (AMD EPYC, Intel Xeon).", "r²SCAN force constants in VASP (215 atoms): 3,035 s on 32 vCPUs (AMD EPYC).", "the T-matrix, and the Boltzmann equation in phono3py, 3 runs: 283 to 363 s each on 16 vCPUs (AMD EPYC, Intel Xeon).", "the scattering's phase shifts, for any resonances, 3 runs: 61 to 97 s each on 16 vCPUs (AMD EPYC).", "HSE06 relaxation in VASP (63 atoms): 599 s on 16 vCPUs (Intel Xeon).", "HSE06 force constants in VASP (63 atoms): 771 s on 16 vCPUs (AMD EPYC).", "PBEsol relaxation in VASP, 2 runs (63 atoms): 85 to 196 s each on 16 vCPUs (AMD EPYC, Intel Xeon).", "PBEsol force constants in VASP (63 atoms): 241 s on 16 vCPUs (AMD EPYC)."]}